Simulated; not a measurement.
{"formula": "Ag3SnP7", "space_group": "P2_1/m", "property": "surface energy and band edges", "of": {"face": "(0 0 1)", "termination": "3 Ag, with 3 P at 0.24 Å beneath it as cut"}, "method": {"name": "r²SCAN on a slab, with HSE06 for the band edges that are marked so", "program": "dft", "known_error": "In our tests on ten faces, ionisation energies were on average 0.4 eV off in HSE06 and 0.8 in r²SCAN, and up to 1.1 and 1.7 too low (MgO), and seven faces' affinities 0.3 and 0.4 eV off on average, and up to 0.9 and 1.2; the surface energy is untested."}, "notes": ["The cut breaks 8.4 Ag–P (2.49 to 2.52 Å) bonds per nm², for the two new faces together.", "The slab is bare and stoichiometric. A learned potential (PET-OMat) chose its cut and starting positions, from which r²SCAN relaxed it, with its middle held. A reconstruction may have been missed.", "The values leave out spin–orbit coupling."], "structure": {"cell": {"a": 6.387, "b": 11.139, "c": 6.539, "beta": 108.28}, "sites": [["Ag", "2e", 0.0745, 0.25, 0.3252], ["Ag", "4f", 0.3084, 0.6033, 0.684], ["Sn", "2e", 0.6922, 0.25, 0.9569], ["P", "2e", 0.2695, 0.25, 0.7257], ["P", "4f", 0.1664, 0.081, 0.8412], ["P", "4f", 0.1958, 0.5901, 0.2833], ["P", "4f", 0.2788, 0.0888, 0.195]], "relaxed_in": "r²SCAN", "starting_structure": "a measured one from the Crystallography Open Database", "slab": {"atoms": 66, "thickness_A": 18.6, "surface_cell": {"a": 6.39, "b": 11.14, "gamma": 90.0}}}, "values": {"surface_energy_J_per_m2": 0.51, "ionisation_energy_eV": 4.65, "electron_affinity_eV": 3.95, "ionisation_energy_hse06_eV": 4.86, "electron_affinity_hse06_eV": 3.77, "gap_at_face_eV": 0.71, "tensile_surface_stress_averaged_over_directions_N_per_m": -0.6, "outer_atoms_move_out_from_slab_middle_A": {"Ag": -0.4}}, "ground_state": {"method": "r²SCAN", "program": "dft", "energy_above_hull_meV_per_atom": 0, "magnetic_order": "none"}, "notes_on_the_results": {"notes": ["The remaining notes are on the crystal's structure and ground state.", "At its size, the gap in r²SCAN is typically 20 to 40% too narrow, by our tests, and can be under half the real one."]}, "run_times": {"this_property": ["The learned potential PET-OMat, first guess at the structure, which DFT may not use (22 atoms): 8 s on 4 vCPUs (AMD EPYC).", "The learned potential PET-OMat, screening and relaxations of candidate slabs, 3 runs (at most 128 atoms): from 84 s (1 face) to 7.0 min (13 faces) on 16 vCPUs (AMD EPYC), summing to 9.8 min.", "r²SCAN relaxation in a fixed cell, 10 runs (cell with vacuum): from 28 s (22 atoms, 16 k-points, 14 steps) to 3.5 min (88 atoms, 20 k-points, 7 steps) on 16 vCPUs (AMD EPYC), summing to 11 min.", "r²SCAN single point, 18 runs: from 9 s (44 atoms, 6 k-points, cell with vacuum) to 4.3 min (88 atoms, 48 k-points, cell with vacuum) on 16 vCPUs (AMD EPYC), summing to 16 min.", "r²SCAN single point (22 atoms, 9 k-points, cell with vacuum): 24 s on 4 vCPUs (Intel Xeon).", "r²SCAN single point with band energies, 3 runs (cell with vacuum): from 46 s (44 atoms, 25 k-points, bands at 20 k-points) to 98 s (66 atoms, 45 k-points, bands at 14 k-points) on 16 vCPUs (AMD EPYC), summing to 3.3 min.", "r²SCAN single point with band energies, 2 runs (22 atoms, bands at 1 k-point): 21 s (40 k-points) and 24 s (48 k-points) on 4 vCPUs (AMD EPYC).", "HSE06 single point with band energies (22 atoms, 40 k-points, bands at 5 k-points): 37 s on 32 vCPUs (AMD EPYC).", "HSE06 single point, 4 runs (cell with vacuum): from 36 s (22 atoms, 9 k-points) to 3.5 min (44 atoms, 8 k-points) on 16 vCPUs (AMD EPYC), summing to 8.5 min.", "Together these used 13 vCPU-hours.", "These runs were for 4 cuts of its faces together."]}}